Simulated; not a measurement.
{"formula": "ZrNbAlC", "space_group": "P-6m2", "property": "relaxed structure and formation energy", "method": {"name": "r²SCAN", "program": "dft", "known_error": "On alloys and other crystals with few anions or none in our tests, it missed measured formation enthalpies by 0.05 eV per atom and volumes by 1.5% on average. Its competing phases and elements may have used any of our builds. Put on one zero, their energies agreed within 0.13 meV per atom in nine of ten, but about one magnetic run in fifty ended in another state."}, "notes": ["A learned potential took the relaxation's first steps, and DFT finished it. No distortion of lower symmetry was looked for, except any that an order of spins or orbitals brings, so the crystal may be unstable against one.", "The hull is built from a list of measured and predicted phases of these elements, in the same method. Most of those were relaxed by a learned potential and then loosely by DFT, which in a few left the potential's cell as it was.", "In our tests the cohesive energies of 22 transition metals missed by 0.4 eV per atom on average, and a compound carries its elements' errors in proportion.", "The states at the Fermi level are averaged over about 0.1 eV.", "A label such as Al1 counts that element's sites, in the structure's order.", "The formation energy is relative to ω-Zr (lower in r²SCAN than its usual form), bcc Nb, fcc Al and graphite.", "Our list of phases has no other structure of this formula, so none was compared."], "structure": {"cell": {"a": 3.197, "c": 14.271}, "sites": [["Zr", "2g", 0, 0, 0.3326], ["Nb", "2h", "1/3", "2/3", 0.1546], ["Al", "1a", 0, 0, 0], ["Al", "1d", "1/3", "2/3", 0.5], ["C", "2i", "2/3", "1/3", 0.2395]], "relaxed_in": "r²SCAN", "before_relaxation": {"source": "a calculated one from the Open Quantum Materials Database", "space_group": "P-6m2", "cell": {"a": 3.211, "c": 14.281}, "sites": [["Zr", "2g", 0, 0, 0.333], ["Nb", "2h", "1/3", "2/3", 0.1546], ["Al", "1a", 0, 0, 0], ["Al", "1d", "1/3", "2/3", 0.5], ["C", "2i", "2/3", "1/3", 0.2397]]}}, "values": {"formation_energy_eV_per_atom": -0.666, "energy_above_hull_meV_per_atom": 52, "cohesive_energy_eV_per_atom": 6.5, "band_gap_eV": 0.0, "states_at_fermi_level_per_eV_per_atom": 0.37, "unenhanced_sommerfeld_coefficient_mJ_per_K2_per_mol_of_atoms": 0.86, "density_g_per_cm3": 5.86, "volume_Å3_per_atom": 15.79, "magnetic_order": "none", "dimensions_of_bonding": 3, "is_polar": false, "nearest_neighbours_Å": {"Nb–C": 2.21, "Zr–C": 2.27, "Nb–Al": 2.88, "Zr–Al": 3.02}, "neighbours": {"Zr": "3 C at 2.27 Å, 3 Al at 3.02 Å, 3 Nb at 3.14 Å and 6 Zr at 3.20 Å", "Nb": "3 C at 2.21 Å, 3 Al at 2.88 Å, 3 Zr at 3.14 Å and 6 Nb at 3.20 Å", "Al1": "6 Nb at 2.88 Å and 6 Al at 3.20 Å [anticuboctahedron]", "Al2": "6 Zr at 3.02 Å and 6 Al at 3.20 Å [anticuboctahedron]", "C": "3 Nb at 2.21 Å and 3 Zr at 2.27 Å [CNb₃Zr₃ octahedron]"}, "lowest_mixture_of_other_formulas": [{"formula": "Zr2Nb4Al3C3", "space_group": "C2/c", "share_of_atoms": 0.643, "formation_energy_eV_per_atom": -0.689, "structure_is_from": "OQMD"}, {"formula": "Zr6C5", "space_group": "C2/m", "share_of_atoms": 0.196, "formation_energy_eV_per_atom": -0.975, "structure_is_from": "Alexandria"}, {"formula": "ZrAl2", "space_group": "P6_3/mmc", "share_of_atoms": 0.107, "formation_energy_eV_per_atom": -0.607, "structure_is_from": "the Materials Project"}, {"formula": "Nb2Al", "space_group": "P4_2/mnm", "share_of_atoms": 0.054, "formation_energy_eV_per_atom": -0.349, "structure_is_from": "the Materials Project"}], "energy_above_that_mixture_meV_per_atom": 52}, "notes_on_the_results": {"notes": ["Through its 3 C, Zr shares edges with 3 Nb, and corners with 6 Zr (Zr–C–Zr 89°) and 3 Nb. Through its 3 C, Nb shares edges with 3 Zr, and corners with 3 Zr and 6 Nb (Nb–C–Nb 93°). That count leaves out Al.", "No lower state came from starting with parallel or opposed spins."]}, "run_times": {"relaxation_and_ground_state": ["The learned potential PET-MAD, first guess at the structure, which DFT may not use (8 atoms): 25 s on 4 vCPUs (Intel Xeon).", "r²SCAN single point, 11 runs: from 9 s (8 atoms, 432 k-points, light settings) to 63 s (16 atoms, 242 k-points, spin-polarised, light settings) on 4 vCPUs (Intel Xeon), summing to 4.0 min.", "r²SCAN single point, 2 runs (16 atoms, spin-polarised, light settings): 21 s (216 k-points) and 35 s (288 k-points) on 16 vCPUs (Intel Xeon).", "r²SCAN relaxation (8 atoms, 432 k-points, 5 steps): 27 s on 4 vCPUs (Intel Xeon).", "r²SCAN relaxation (8 atoms, 1,024 k-points, 5 steps): 20 s on 16 vCPUs (Intel Xeon).", "r²SCAN single point with band energies (8 atoms, 432 k-points, bands at 164 k-points): 39 s on 4 vCPUs (Intel Xeon).", "Together these used 42 vCPU-minutes."]}}